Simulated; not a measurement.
{"formula": "C13H13F3N2O2", "space_group": "P-1", "property": "orbital make-up of the electronic states", "method": {"name": "r²SCAN+rVV10, with Löwdin's projections of the states", "program": "our DFT code", "known_error": "In our tests on 61 crystals, our DFT code and VASP agreed within 0.05 eV on a centre and 1 point on a share nine times in ten, but another choice of orbitals often changes a share by 10 to 60% of itself, and typically moves a centre by 0.1 eV, or by 0.3 for an early metal's d and 0.7 for a metal's p."}, "notes": ["Our DFT code projects the states on free atoms' orbitals, made orthogonal by Löwdin's method, and our own script averages over energy, so counts and shares are approximate.", "A shell's centre is the mean energy of the middle 80% of its filled states, over all its element's atoms, and its marks are the means around their 10% and 90% points. Its count includes its share of the bonds, so a formally empty shell has one too.", "Energies are from the valence-band top, and states are counted down to −12 eV. A shell may have gaps between its marks, so its centre is a mean and needn't be a level. Weight in a distant band can pull a mark far out, and the centre too.", "The shares of the highest filled and the lowest empty state are means over any states that are degenerate with them. Those within 0.3 eV can differ, since a flatter band nearby can outweigh that state.", "The rest of the states lies in shells that aren't named, such as most elements' outer s, or in no orbital, as between the atoms.", "The remaining notes are on the crystal's structure and ground state.", "In a crystal of molecules, the gap in r²SCAN+rVV10 was typically 35 to 45% narrower than by G₀W₀ in our tests."], "caution": "Some of these results are doubtful; see the notes after them.", "values": {"filled_shells": {"C 2p": {"electrons_per_atom": 2.6, "centre_eV": -5.38, "lower_mark_eV": -9.8, "upper_mark_eV": -1.6}, "H 1s": {"electrons_per_atom": 0.7, "centre_eV": -5.79, "lower_mark_eV": -10.1, "upper_mark_eV": -3.1}, "O 2p": {"electrons_per_atom": 4.5, "centre_eV": -4.09, "lower_mark_eV": -8.4, "upper_mark_eV": -1.4}, "N 2p": {"electrons_per_atom": 3.5, "centre_eV": -5.8, "lower_mark_eV": -10.0, "upper_mark_eV": -0.9}, "F 2p": {"electrons_per_atom": 5.1, "centre_eV": -6.51, "lower_mark_eV": -10.0, "upper_mark_eV": -4.6}}, "shares_within_0.3_eV_of_the_valence_band_top_percent": {"C 2p": 65, "N 2p": 23, "O 2p": 8, "H 1s": 2, "the rest": 2}, "shares_within_0.3_eV_of_the_conduction_band_bottom_percent": {"C 2p": 83, "O 2p": 6, "H 1s": 4, "N 2p": 2, "F 2p": 1, "the rest": 4}, "shares_of_the_highest_filled_state_percent": {"C 2p": 69, "N 2p": 18, "O 2p": 9, "H 1s": 2, "the rest": 2}, "shares_of_the_lowest_empty_state_percent": {"C 2p": 85, "H 1s": 4, "N 2p": 3, "O 2p": 2, "F 2p": 1, "the rest": 5}}, "structure": {"cell": {"a": 7.206, "b": 7.877, "c": 10.763, "alpha": 93.95, "beta": 85.55, "gamma": 93.99}, "sites": [["C", "2i", -0.0054, 0.1997, 0.3229], ["C", "2i", 0.0571, 0.7245, 0.5481], ["C", "2i", 0.1155, 0.2966, 0.1281], ["C", "2i", 0.1679, 0.699, 0.223], ["C", "2i", 0.1978, 0.4378, 0.06], ["C", "2i", 0.2166, 0.6099, 0.1007], ["C", "2i", 0.2694, 0.4237, 0.9321], ["C", "2i", 0.2959, 0.288, 0.8439], ["C", "2i", 0.3258, 0.5911, 0.8981], ["C", "2i", 0.3773, 0.3229, 0.7263], ["C", "2i", 0.4063, 0.6267, 0.7805], ["C", "2i", 0.4022, 0.1766, 0.6322], ["C", "2i", 0.4314, 0.4897, 0.6944], ["H", "2i", 0.017, 0.7067, 0.2385], ["H", "2i", 0.0641, 0.34, 0.4934], ["H", "2i", 0.097, 0.1035, 0.323], ["H", "2i", 0.1262, 0.8594, 0.7224], ["H", "2i", 0.1128, 0.8251, 0.4884], ["H", "2i", 0.1633, 0.6329, 0.5509], ["H", "2i", 0.2334, 0.8278, 0.2262], ["H", "2i", 0.2116, 0.6287, 0.2979], ["H", "2i", 0.2121, 0.9354, 0.0015], ["H", "2i", 0.252, 0.1589, 0.8666], ["H", "2i", 0.4273, 0.9048, 0.94], ["H", "2i", 0.4498, 0.7552, 0.7557], ["H", "2i", 0.5032, 0.4879, 0.3974], ["O", "2i", 0.0756, 0.3374, 0.2503], ["O", "2i", 0.0833, 0.1524, 0.0809], ["N", "2i", 0.2905, 0.699, 1.002], ["N", "2i", 0.3309, 0.875, 1.0104], ["F", "2i", 0.2386, 0.1131, 0.5877], ["F", "2i", 0.5257, 0.9569, 0.3194], ["F", "2i", 0.5154, 0.2176, 0.5319]], "relaxed_in": "r²SCAN+rVV10", "starting_structure": "a measured one from the Crystallography Open Database"}, "ground_state": {"method": "r²SCAN+rVV10", "program": "our DFT code", "energy_above_hull_meV_per_atom": 278, "magnetic_order": "none"}, "notes_on_the_results": {"notes": ["What a shell has below the lowest energy that is counted, as in the 2s bands of N, O and F, is left out, so its count can be short. That limit may run through a band here, so the marks and centres of H 1s and N 2p may depend on it.", "The remaining notes are on the crystal's structure and ground state.", "The crystal's relaxation moved far from the starting structure.", "Its volume ends 6% smaller and its cell's a ends 9% shorter than in the measured structure from which it began. The calculation leaves out thermal and zero-point expansion."]}, "run_times": {"this_property": ["Our DFT code, r²SCAN+rVV10 single point with density of states (66 atoms, 48 k-points, 336-point k-mesh for the density of states): 2.1 min on 16 vCPUs (AMD EPYC)."]}}